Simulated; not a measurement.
{"formula": "NaAgGa2O4", "space_group": "I-4", "property": "orbital make-up of the electronic states", "method": {"name": "r²SCAN, with Löwdin's projections of the states", "program": "our DFT code", "known_error": "In our tests on 61 crystals, our DFT code and VASP agreed within 0.05 eV on a centre and 1 point on a share nine times in ten, but another choice of orbitals often changes a share by 10 to 60% of itself, and typically moves a centre by 0.1 eV, or by 0.3 for an early metal's d and 0.7 for a metal's p."}, "notes": ["Our DFT code projects the states on free atoms' orbitals, made orthogonal by Löwdin's method, and our own script averages over energy, so counts and shares are approximate.", "A shell's centre is the mean energy of the middle 80% of its filled states, over all its element's atoms, and its marks are the means around their 10% and 90% points. Its count includes its share of the bonds, so a formally empty shell has one too.", "What a shell has below the lowest energy that is counted, as in the 2s bands of N, O and F, is left out, so its count can be short.", "Energies are from the valence-band top, and states are counted down to −12 eV, or −17 for Ga 4s. A shell may have gaps between its marks, so its centre is a mean and needn't be a level. Weight in a distant band can pull a mark far out, and the centre too.", "The shares of the highest filled and the lowest empty state are means over any states that are degenerate with them. Those within 0.3 eV can differ, since a flatter band nearby can outweigh that state.", "The remaining notes are on the crystal's structure and ground state.", "r²SCAN puts Cu's and Ag's filled d levels too high, so such a compound's gap is typically 0.8 to 1.5 eV too narrow, and can close."], "caution": "Some of these results are doubtful; see the notes after them.", "structure": {"cell": {"a": 5.1, "c": 8.152}, "sites": [["Na", "2a", 0, 0, 0], ["Ag", "2c", 0, 0.5, 0.25], ["Ga", "2b", 0, 0, 0.5], ["Ga", "2d", 0, 0.5, 0.75], ["O", "8g", 0.1694, 0.2536, 0.6226]], "relaxed_in": "r²SCAN", "starting_structure": "a calculated one, made by putting other elements into a structure from the Materials Project or the Crystallography Open Database and relaxing it with the learned potential PET-OMat"}, "values": {"filled_shells": {"Ag 4d": {"electrons_per_atom": 9.9, "centre_eV": -1.69, "lower_mark_eV": -3.4, "upper_mark_eV": -0.5}, "Ga 4s": {"electrons_per_atom": 0.5, "centre_eV": -6.2, "lower_mark_eV": -7.4, "upper_mark_eV": -4.2}, "Ga 4p": {"electrons_per_atom": 0.8, "centre_eV": -3.95, "lower_mark_eV": -5.5, "upper_mark_eV": -2.1}, "O 2p": {"electrons_per_atom": 5.0, "centre_eV": -2.94, "lower_mark_eV": -5.5, "upper_mark_eV": -1.0}}, "shares_within_0.3_eV_of_the_valence_band_top_percent": {"Ag 4d": 52, "O 2p": 44, "Ga 4p": 1, "the rest": 3}, "shares_within_0.3_eV_of_the_conduction_band_bottom_percent": {"Ga 4s": 13, "O 2p": 8, "Ag 4d": 1, "Ga 4p": 1, "the rest": 77}, "shares_of_the_highest_filled_state_percent": {"Ag 4d": 50, "O 2p": 47, "Ga 4p": 1, "the rest": 2}, "shares_of_the_lowest_empty_state_percent": {"Ga 4s": 14, "O 2p": 3, "Ag 4d": 1, "the rest": 82}}, "ground_state": {"method": "r²SCAN", "program": "our DFT code", "energy_above_hull_meV_per_atom": 49, "magnetic_order": "none"}, "notes_on_the_results": {"notes": ["The rest of the states lies in shells that aren't named, such as most elements' outer s, or in no orbital, as between the atoms. At the conduction-band bottom it is so large that the named shells are a poor description. Most metals' empty p shells aren't projected on, so their neighbours' counts and shares take in part of that weight."]}, "run_times": {"this_property": ["Our DFT code, r²SCAN single point with density of states (8 atoms, 6×6×6 k-mesh, 14×14×14 k-mesh for the density of states): 10 s on 16 vCPUs (AMD EPYC)."]}}